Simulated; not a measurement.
{"title": "Bi dissolved in NiSi", "series": ["Bi in silicides, on a metal's site", "Bi in silicides, on a non-metal's site", "Guests in NiSi, on the Ni site", "Guests in NiSi, on the Si site"], "method": "Plane-wave PAW DFT in our DFT code, in a neutral periodic cell of the ideal crystal, of fixed size, at 0 K, with no zero-point energy or spin–orbit coupling. The learned potential PET-MAD-S 1.6 proposed starting structures, and gives none of the values. r²SCAN relaxed them with quicker settings: a 2×2×2 k-mesh, a smearing of 0.2 eV, coarser grids, larger cores for a host's late metals, and plane waves that fade out around 390 eV. r²SCAN's energies are single points at those structures, on a 6×6×6 mesh (interpolated from a coarser one) with that cutoff at 510 eV and a search for lower electronic and magnetic states, and are extrapolated from a smearing of 0.1 eV to none. PBEsol, RPBE and optB86b-vdW gave single points on the coarse mesh, with spin only where r²SCAN has moments and with those structures stretched to each one's own lattice, and take r²SCAN's correction for the mesh.", "definitions": "A solution energy is that of putting one guest atom in the crystal, and is positive where that costs energy. The guest comes from rhombohedral Bi. A removed host atom goes to a reservoir at either of two limits. Each is where the host meets that pure element (face-centred cubic Ni; diamond-cubic Si) or, if that comes first, where the other element's vacancies cost nothing. Each method has its own limits, which are named as in r²SCAN. These are outer bounds, which ignore antisites, the host's other compounds and any that the guest would form. A relaxation volume is by how much the defect would swell the crystal at a fixed shape (which the bulk modulus also assumes), from the cell's pressure. The strain energy is roughly what that swelling would take off the solution energy, and hasn't been taken off. A route's highest saddle includes the making of any vacancy, and so is its activation energy in equilibrium, along its easiest direction. Routes and sites that aren't listed aren't compared, and may be lower.", "known_errors": "These solution energies haven't been checked against measurements. In compounds, activation energies were on average 51% off the measured ones, and 9 of 10 were too high. That misses our mark for the values. In tests, a final mesh 1.6 times as dense moved 9 solution energies by 0.03 eV on average (0.9% of their size, and 0.06 eV at most). Cells of twice the size moved 15 solution energies by 0.05 eV on average (1.4% of their size, and 0.19 eV at most). VASP in our DFT code's place moved 9 solution energies by 0.01 eV on average (0.3% of their size, and 0.03 eV at most).", "host": {"name": "NiSi", "structure": "MnP type", "space_group": "Pnma (62)", "r²SCAN lattice constants, Å": [5.113, 3.343, 5.57], "r²SCAN bulk modulus, GPa": 182, "supercell": "96 sites, at least 11.14 Å from their images", "formation energy, eV per atom": {"r²SCAN": -0.47, "PBEsol": -0.59, "RPBE": -0.46, "optB86b-vdW": -0.49}, "r²SCAN mean Bader charges, e": {"Ni": -0.53, "Si": 0.53}, "r²SCAN chemical potentials, in eV from the pure elements'": {"Ni-rich": {"Ni": 0.0, "Si": -0.95}, "Si-rich": {"Ni": -0.95, "Si": 0.0}}}, "sites": {"on the Ni site": {"solution energy, eV": {"against pure Ni": {"r²SCAN": 6.56, "PBEsol": 6.22, "RPBE": 5.96, "optB86b-vdW": 6.11}, "Ni-rich": {"r²SCAN": 6.56, "PBEsol": 6.22, "RPBE": 5.96, "optB86b-vdW": 6.11}, "Si-rich": {"r²SCAN": 5.61, "PBEsol": 5.04, "RPBE": 5.03, "optB86b-vdW": 5.12}}, "agreement": "r²SCAN, PBEsol, RPBE and optB86b-vdW put its value against pure Ni from 5.96 to 6.56 eV, a spread of 9% of r²SCAN's value.", "in r²SCAN": {"guest's nearest atoms' distances, Å": {"Si": [2.62, 2.63, 2.63, 2.71, 2.72, 2.84], "Ni": [2.67, 2.67, 2.8, 2.8, 3.37, 3.37]}, "guest's Bader charge, e": 0.11, "guest's Bader volume, Å³": 19.8, "guest's moment, μB": 0.0, "relaxation volume, Å³": 24.0, "those distances in the perfect crystal, Å": {"Si": [2.26, 2.31, 2.31, 2.36, 2.39, 2.39], "Ni": [2.65, 2.65, 2.69, 2.69]}, "guest's distance from the site, Å": 0.08, "largest move of a host atom, Å": 0.52, "strain energy of the fixed cell, eV": 0.29, "atoms around the guest (x y z from it, Å)": "Si 0.99 1.98 -1.40; Si 0.99 -1.99 -1.40; Si 1.88 -0.01 1.84; Ni 2.60 -0.01 -0.59; Ni -2.60 0.00 -0.62; Si -1.82 -1.87 0.76; Si -1.82 1.87 0.76; Ni 0.02 1.71 2.22; Ni 0.02 -1.71 2.22; Si -1.17 0.00 -2.59; Ni -0.07 3.37 0.08; Ni -0.07 -3.37 0.08"}}, "on the Si site": {"solution energy, eV": {"against pure Si": {"r²SCAN": 2.99, "PBEsol": 2.94, "RPBE": 2.77, "optB86b-vdW": 2.72}, "Ni-rich": {"r²SCAN": 2.04, "PBEsol": 1.76, "RPBE": 1.84, "optB86b-vdW": 1.74}, "Si-rich": {"r²SCAN": 2.99, "PBEsol": 2.94, "RPBE": 2.77, "optB86b-vdW": 2.72}}, "agreement": "r²SCAN, PBEsol, RPBE and optB86b-vdW put its value against pure Si from 2.72 to 2.99 eV, a spread of 9% of r²SCAN's value.", "in r²SCAN": {"guest's nearest atoms' distances, Å": {"Ni": [2.47, 2.49, 2.49, 2.53, 2.53, 2.57], "Si": [2.84, 2.84, 3.09, 3.2]}, "guest's Bader charge, e": 0.39, "guest's Bader volume, Å³": 18.1, "guest's moment, μB": 0.0, "relaxation volume, Å³": 15.0, "those distances in the perfect crystal, Å": {"Ni": [2.26, 2.31, 2.31, 2.36, 2.39, 2.39], "Si": [2.65, 2.65]}, "guest's distance from the site, Å": 0.1, "largest move of a host atom, Å": 0.21, "strain energy of the fixed cell, eV": 0.11, "atoms around the guest (x y z from it, Å)": "Ni -1.73 -0.01 1.76; Ni 1.10 1.83 -1.28; Ni 1.09 -1.84 -1.28; Ni -1.64 1.83 -0.57; Ni -1.64 -1.83 -0.57; Ni 0.99 0.00 2.37; Si 1.99 1.72 1.06; Si 1.98 -1.74 1.06; Si -2.52 -0.01 -1.78; Si 2.64 -0.01 -1.81; Si -0.66 1.71 -2.74; Si -0.66 -1.71 -2.74; Si 0.07 3.36 0.09; Si 0.06 -3.36 0.09; Si -0.67 1.67 2.92; Si -0.67 -1.68 2.91; Ni 0.94 0.00 -3.30"}}}, "compared": {"Ni-rich": {"lowest of these sites": {"r²SCAN": "Si site", "PBEsol": "Si site", "RPBE": "Si site", "optB86b-vdW": "Si site"}, "each route's highest saddle over the guest on its lowest site, or in a pair with a vacancy where that lies lower, eV": {"by Si vacancies": {"r²SCAN": 1.48, "PBEsol": 1.79, "RPBE": 1.37, "optB86b-vdW": 1.56}}, "such a pair's depth under the lowest site, with its vacancy paid for and with no clusters, eV": {"on Si sites": {"r²SCAN": 0.02, "PBEsol": -0.21, "RPBE": 0.11, "optB86b-vdW": -0.1}}}, "Si-rich": {"lowest of these sites": {"r²SCAN": "Si site", "PBEsol": "Si site", "RPBE": "Si site", "optB86b-vdW": "Si site"}, "each route's highest saddle over the guest on its lowest site, eV": {"by Si vacancies": {"r²SCAN": 2.4, "PBEsol": 2.97, "RPBE": 2.18, "optB86b-vdW": 2.54}}}}, "run_times": ["r²SCAN relaxation of the perfect supercell, in our DFT code (96 atoms): 26 s on 16 vCPUs (AMD EPYC).", "r²SCAN single points at the full cutoff, on the fine mesh with a search for lower electronic states, and on the coarse mesh, in our DFT code (96 atoms): 934 s on 16 vCPUs (AMD EPYC).", "single points in PBEsol, RPBE, optB86b-vdW, in our DFT code (96 atoms): 66 s on 8 vCPUs (AMD EPYC).", "relaxations of a reference crystal or molecule in each functional, in our DFT code, 8 runs (1 to 8 atoms): 6 to 66 s each on 8 vCPUs (AMD EPYC).", "a search for single sites' forms with the learned potential PET-MAD-S 1.6, which only proposes structures, 2 runs (96 atoms): 103 to 178 s each on 4 vCPUs (AMD EPYC).", "r²SCAN relaxations of one site, in our DFT code, 2 runs (96 atoms): 52 to 107 s each on 8 vCPUs (Intel Xeon 6975P-C).", "r²SCAN single points at the full cutoff, on the fine mesh with a search for lower electronic states, and on the coarse mesh, in our DFT code, 2 runs (96 atoms): 37 to 43 s each on one H100.", "single points in PBEsol, RPBE, optB86b-vdW, in our DFT code, 2 runs (96 atoms): 13 s each on one H100."]}